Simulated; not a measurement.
{"formula": "CsTlOsCl6", "space_group": "C2", "property": "magnetic ground state among collinear orders", "method": {"name": "r²SCAN+rVV10", "program": "dft", "known_error": "On insulators without a U in our tests, it told rightly whether a magnet has a net moment or is an antiferromagnet in 124 of 135, missed measured ordered moments by 0.4 μB on average, and gave an order to 9 of 22 that really have none. Its competing phases and elements may have used any of our builds. Put on one zero, their energies agreed within 0.13 meV per atom in nine of ten, but about one magnetic run in fifty ended in another state."}, "notes": ["The moments are spins alone, and a site's is that within a sphere whose radius is about 0.4 of its atom's shortest bond. That holds only a third to three quarters of a 4d or 5d ion's spin.", "A label such as Cl2 counts that element's sites, in the structure's order.", "The values with spin–orbit coupling rest on a further run, with no atom moved and the spins started along c. All the others leave it out.", "Without a U, the gap in r²SCAN+rVV10 of a compound with moments on an open d shell can be several times too narrow.", "The magnetic orders were compared without spin–orbit coupling, which is strong on Os, and can change which is lowest."], "caution": "Some of these results are doubtful; see the notes after them.", "structure": {"cell": {"a": 6.867, "b": 13.679, "c": 6.578, "beta": 94.08}, "sites": [["Cs", "2a", 0, 0, 0], ["Tl", "2b", 0, 0.3512, 0.5], ["Os", "2b", 0, 0.6711, 0.5], ["Cl", "4c", 0.1018, 0.5507, 0.2801], ["Cl", "4c", 0.1041, 0.7915, 0.28], ["Cl", "4c", 0.1927, 0.1728, 0.3189]], "relaxed_in": "r²SCAN+rVV10", "starting_structure": "a calculated one from the Alexandria database"}, "values": {"magnetic_order": "antiferromagnetic", "kind_of_order_is_decided_in_this_method": true, "net_moment_μB_per_formula_unit": 0.0, "site_moments_μB": {"Os": [1.14, -1.14], "Cl2": [0.05, -0.05], "Cl1": [0.06, -0.06], "Cl3": [0.03, -0.03]}, "with_spin_orbit": {"sizes_of_spin_moments_μB": {"Os": 1.04}}, "without_it_on_the_same_k_points": {"sizes_of_spin_moments_μB": {"Os": 1.14}}, "list_of_orders_from_another_structure_or_filling": [{"order": "the ground state's order (spins opposed in all of the Os–Os pairs at 6.48 Å and 2/3 at 7.44 Å)", "energy_meV_per_magnetic_atom": -70}, {"order": "spins opposed in none of the Os–Os pairs at 6.48 Å and 2/3 at 7.44 Å", "energy_meV_per_magnetic_atom": -66}, {"order": "spins opposed in half of the Os–Os pairs at 6.48 Å and 2/3 at 7.44 Å", "energy_meV_per_magnetic_atom": -65}, {"order": "parallel spins", "energy_meV_per_magnetic_atom": 0}]}, "ground_state": {"method": "r²SCAN+rVV10", "program": "dft", "energy_above_hull_meV_per_atom": 131}, "notes_on_the_results": {"notes": ["By their coarse meshes of k-points, the list's energies can be several meV off.", "The crystal's relaxation began in space group P312 with 9 atoms in the primitive cell, and didn't keep that symmetry.", "Spins are opposed in all of the Os–Os pairs at 6.58 Å and in none at 6.87 Å. With its spins parallel, the net moment is 2.00 μB per formula unit, which counts the spin outside the spheres too.", "This is the lowest state found from eight collinear starts. The list's distances and energies, per Os, are from rougher runs with fewer k-points, on the structure to which parallel spins first relaxed. With the two compared states relaxed and with the full k-points, this state lies 8.8 meV per Os below parallel spins. The list leaves out further states, from +1.3 up. In the list, the state at 0 is a metal.", "The starting structure's symmetry leaves electrons in a partly filled degenerate level, which this order's lower symmetry splits. Parallel spins weren't found with the same distortion, so the small difference between the two may hold more than a coupling of the spins.", "The list is from before parallel spins gained 75 meV per Os, so its differences hold much of that gain, and aren't couplings of the spins."]}}